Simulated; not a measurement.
{"guest": "Cl", "face": "Ir(100)", "about": "Cl on the face and between the atoms under it. That bears on whether it gathers at the face of a growing film of Ir, or is buried in it. The real clean face rebuilds into a denser layer, for which this cell has no room.", "coverage": "1 Cl atom in the cell, or 1.7 on each nm²", "method": "Plane-wave PAW DFT in VASP 6.6.1, with its usual datasets at 450 eV. rev-vdW-DF2 made the structures, from the proposals of the learned potential PET-MAD. RPBE, BEEF-vdW and r²SCAN+rVV10 are single points on those, with all lengths scaled to each one's own lattice. The face is an ideal one, in a small cell with no other defect, and energies are electronic unless they say otherwise. The slab is Ir48, 9.6 Å thick with its lowest 16 atoms held, in a cell of 0.60 nm² by 23.2 Å. Its k-mesh is 3×3 for structures and 5×5 for energies, which are extrapolated from a Gaussian smearing of 0.2 eV, and have a dipole correction. The slab's runs have no spin, and each state was tested for a magnet from one start in rev-vdW-DF2. Against rev-vdW-DF2's, lengths are +0.7% in RPBE, +0.6% in BEEF-vdW, -0.4% in r²SCAN+rVV10. A depth is measured from the surface that a ball of radius 4 Å traces as it rolls over the film's nuclei. An atom is on the face where that is negative, shallow down to 2.15 Å, and deep from there to 4.3 Å.", "search": "PET-MAD relaxed 42 starts of the atom, on the face and under it, and found 2 minima that leave the other atoms on their sites. DFT relaxed the lowest few of each zone, and also started in up to three shallow holes where PET-MAD has no minimum. A zone's state is the lowest that ended there. Any structure in which whole planes of the film had slid was set aside, even if lower, since these values are for the unfaulted film.", "known_errors": ["Our check against measurements, mostly quoted ones, had only lone atoms in pure metals, with no halogen and only two on a lattice site. It added the interstitials' zero-point energies. For the deepest H's energy against the enthalpy of solution in the bulk, in 14 cases (H), rev-vdW-DF2 was off by a mean 0.11 eV (24% of their mean size), and by 21% in the changes between them, which met our mark. The first figure is 42% in RPBE, 52% in BEEF-vdW and 23% in r²SCAN+rVV10. For the face's state against the deepest, beside the enthalpy of segregation, in 15 cases (C, S, Si and H), rev-vdW-DF2 was off by a mean 0.29 eV (23% of their mean size), and by 56% in the changes between them, which missed our mark. The first figure is 25% in RPBE, 25% in BEEF-vdW and 30% in r²SCAN+rVV10. Those on a lattice site were off by 0.70 eV (50%) and 0.75 eV (79%), against measurements that we had marked beforehand as weak.", "In random samples, the differences between a case's states and tops moved by a mean 0.01 eV (1% of their mean size) and at most 0.10 eV, in 174 cases, with two more k-points each way in rev-vdW-DF2. Lone atoms' formation energies then moved by a mean 0.01 eV (1% of their mean size) and at most 0.14 eV, in 171 cases. The Bader charges' grid wasn't tested.", "Our DFT code, a second code with its own datasets, differed on the energies between states and tops by a mean 0.02 eV (1% of their mean size) and at most 0.14 eV, in 122 cases, and in r²SCAN+rVV10 by a mean 0.02 eV (1% of their mean size) and at most 0.15 eV, in 122 cases. It didn't repeat the formation energies.", "On lattice sites, a larger slab moved those differences in rev-vdW-DF2 by a mean 0.11 eV (13% of their mean size) and at most 0.53 eV, in 18 cases, and the formation energies by a mean 0.09 eV (5% of their mean size) and at most 0.59 eV, in 20 cases.", "Between the atoms, a larger slab moved those differences in rev-vdW-DF2 by a mean 0.08 eV (4% of their mean size) and at most 0.37 eV, in 9 cases, and the formation energies by a mean 0.05 eV (4% of their mean size) and at most 0.20 eV, in 9 cases.", "With three times the starts, on the same potential, 1 of 119 states and 1 of 15 tops were new or over 0.05 eV lower."], "states": {"on the face": {"formation_energy_eV": {"from": "HCl less ½ H2, in the gas", "rev-vdW-DF2": -1.26, "RPBE": -0.74, "BEEF-vdW": -1.02, "r²SCAN+rVV10": -1.36, "range": "0.62 eV, 57% of their mean size", "signs": "agree"}, "in_rev-vdW-DF2": {"depth_Å": -2.17, "height_over_the_clean_face's_outermost_atoms_Å": 1.97, "nearest_neighbours_Å": {"Ir": [2.39, 2.39]}, "bader_charge_e": -0.32, "largest_move_of_a_film_atom_Å": 0.1, "strain_energy_of_the_film_without_its_guests_on_the_structures_mesh_eV": 0.11, "wavenumbers_cm-1": "95 190 269", "it_and_its_neighbours_Å": "Cl 0.00 0.00 1.97; Ir -1.02 1.02 0.06; Ir 1.02 -1.02 0.06"}}, "shallow": "No minimum was found that leaves the other atoms on their sites. DFT's starts there ended 2 on the face and 2 with one of the film's atoms moved by over 1.5 Å. The lowest structure at that depth, with one of the film's atoms moved by over 1.5 Å, lies +6.51 eV from the state on the face, in rev-vdW-DF2 on the structures' mesh.", "deep": "No minimum was found that leaves the other atoms on their sites. DFT's starts there ended 2 with one of the film's atoms moved by over 1.5 Å."}, "run_times": ["rev-vdW-DF2 single points on a crystal at several volumes in VASP (1 atoms): 359 s on 16 vCPUs (AMD EPYC).", "RPBE single points on a crystal at several volumes in VASP (1 atoms): 35 s on 16 vCPUs (AMD EPYC).", "BEEF-vdW single points on a crystal at several volumes in VASP (1 atoms): 226 s on 16 vCPUs (Intel Xeon).", "r²SCAN+rVV10 single points on a crystal at several volumes in VASP (1 atoms): 80 s on 16 vCPUs (AMD EPYC).", "a search with the learned potential PET-MAD, 3 runs (48 to 49 atoms): 39 to 123 s each on 16 vCPUs (AMD EPYC, Intel Xeon).", "rev-vdW-DF2 relaxation of a slab in VASP, with the learned potential PET-MAD choosing the steps, 9 runs (48 to 49 atoms): 438 to 2,364 s each on 16 vCPUs (AMD EPYC, Intel Xeon).", "rev-vdW-DF2 single point on a slab in VASP, with Bader's charges by critic2, 2 runs (48 to 49 atoms): 336 to 439 s each on 16 vCPUs (AMD EPYC, Intel Xeon).", "RPBE, BEEF-vdW and r²SCAN+rVV10 single points on a slab in VASP, 2 runs (48 to 49 atoms): 2,249 to 3,895 s each on 16 vCPUs (AMD EPYC, Intel Xeon).", "rev-vdW-DF2 test for spin in VASP (48 atoms): 1,022 s on 16 vCPUs (AMD EPYC).", "rev-vdW-DF2 test for spin, force constants of a guest, and single point without it in VASP (49 atoms): 2,301 s on 16 vCPUs (AMD EPYC).", "rev-vdW-DF2 relaxation of a molecule, and its single points in four functionals, in VASP, 2 runs (2 atoms): 132 to 182 s each on 16 vCPUs (AMD EPYC)."]}